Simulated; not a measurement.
{"formula": "RhIr2Si2", "space_group": "P-3m1", "property": "electric field gradients and quadrupole couplings", "method": {"name": "r²SCAN", "program": "dft", "known_error": "These runs use's own PAW data, which differ from the ground state's."}, "notes": ["The gradients are for atoms at rest. Vzz is the tensor's principal value of largest size. A coupling is the size of eQVzz/h, for the isotope's tabulated quadrupole moment Q (Stone, IAEA, INDC(NDS)-0833, 2021).", "Spin–orbit coupling is left out, which can move the gradients at and beside Ir. In our tests it moved some heavy elements' by next to nothing, and Bi's in Bi₂Se₃ by over half."], "caution": "Some of these results are doubtful; see the notes after them.", "structure": {"cell": {"a": 3.987, "c": 5.077}, "sites": [["Rh", "1a", 0, 0, 0], ["Ir", "2d", "1/3", "2/3", 0.3234], ["Si", "2d", "1/3", "2/3", 0.8002]], "relaxed_in": "r²SCAN", "starting_structure": "a calculated one from the Alexandria database"}, "values": {"sites": {"Rh": {"Vzz_1e21_V_per_m2": -4.38, "asymmetry": 0.0}, "Ir": {"Vzz_1e21_V_per_m2": 2.8, "asymmetry": 0.0, "Vzz_axis": "along c (towards a neighbouring Si)", "isotope": "191Ir", "quadrupole_coupling_size_MHz": 55.2, "highest_NQR_line_MHz": 27.6}, "Si": {"Vzz_1e21_V_per_m2": 2.22, "asymmetry": 0.0}}}, "ground_state": {"method": "r²SCAN", "program": "dft", "energy_above_hull_meV_per_atom": 0, "magnetic_order": "none"}, "notes_on_the_results": {"notes": ["By Löwdin's projections in the DFT code, Ir's d orbitals hold 8.11 electrons, and dxy + dx²−y² − (dxz + dyz)/2 − dz² is +0.08, with z along the axis of Vzz. These counts move charge from anions to cations, so they compare only between sites with like neighbours, and to about 0.03 electron. A positive imbalance makes Vzz more positive, but uneven p orbitals, which aren't counted, often outweigh it.", "The gradient at Ir is less sure than the known error says.", "At Rh and Si, a coarser mesh of k-points may change the gradient by up to a quarter, or by 0.04 × 10²¹ V/m² where it is small."]}, "run_times": {"this_property": ["r²SCAN single point with electric field gradients (5 atoms, 6,174 k-points): 42 s on 4 vCPUs (Intel Xeon).", "r²SCAN single point with electric field gradients on a coarser k-mesh as a check (5 atoms, 3,159 k-points): 27 s on 4 vCPUs (Intel Xeon).", "r²SCAN single point (5 atoms, 1,470 k-points): 12 s on 4 vCPUs (AMD EPYC).", "Together these used 5.4 vCPU-minutes."]}}